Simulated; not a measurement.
{"formula": "NaOs(PO4)2", "space_group": "C2/m", "property": "effective masses", "method": {"name": "r²SCAN without spin–orbit coupling or phonons, as the bare bands' conductivity masses, averaged over each edge's carriers at 300 K", "program": "The DFT code and BoltzTraP2 26.3.1"}, "notes": ["A carrier's mass is the harmonic mean over directions.", "The distance to the next band is the least at one k-point, among the states within 0.1 eV of the edge.", "The masses are averaged over magnetic domains.", "Spin–orbit coupling on its heavy atoms can change the masses markedly.", "The moments are held in their order, which a real crystal may have lost at 300 K. Another order, even of nearly the same energy, can halve or double a heavy mass.", "Values are capped at 50 mₑ. A heavier mass is only rough, and the interpolation's noise can make it far too light.", "The remaining notes are on the crystal's structure and ground state.", "The magnetic orders were compared without spin–orbit coupling, which is strong on Os, and can change which is lowest.", "r²SCAN can choose the wrong magnetic order, or give one to a crystal that really has none."], "caution": "Some of these results are doubtful; see the notes after them.", "values": {"electron_mass_mₑ": 11, "electron_masses_by_direction_mₑ": {"along a": 5.6, "along b": 12, "along c": "over 50"}, "electron_density_of_states_mass_mₑ": 12, "effective_density_of_conduction_states_at_300_K_per_cm3": 1.1e+21, "distance_to_the_next_conduction_band_of_its_spin_eV": 0.17, "hole_mass_mₑ": 3.0, "hole_masses_by_direction_mₑ": {"along a": 1.9, "along b": 2.1, "along c": "over 50"}, "hole_density_of_states_mass_mₑ": 4.7, "effective_density_of_valence_states_at_300_K_per_cm3": 2.5e+20, "distance_to_the_next_valence_band_of_its_spin_eV": 0.05}, "structure": {"cell": {"a": 8.021, "b": 5.215, "c": 7.297, "beta": 90.13}, "sites": [["Na", "2a", 0, 0, 0], ["Os", "2c", 0, 0, 0.5], ["P", "4i", 0.3544, 0, 0.2825], ["O", "4i", 0.2357, 0, 0.4515], ["O", "4i", 0.2757, 0, 0.1004], ["O", "8j", 0.0301, 0.2597, 0.6903]], "relaxed_in": "r²SCAN", "starting_structure": "a calculated one from the Alexandria database"}, "ground_state": {"method": "r²SCAN", "program": "dft", "energy_above_hull_meV_per_atom": 35, "magnetic_order": "antiferromagnetic"}, "notes_on_the_results": {"notes": ["Electrons: 5.57 mₑ along a, 11.9 along b and 150 along c, with a harmonic mean of 11.1. Their density-of-states mass, with all bands and valleys, is 12.5 mₑ. At the edge's own wavevector, the next band of its spin lies 0.37 eV higher. Among the states within 0.1 eV of the edge, that vertical distance falls to about 0.17 eV.", "Holes: 1.94 mₑ along a, 2.08 along b and 110 along c, with a harmonic mean of 2.98. Their density-of-states mass, with all bands and valleys, is 4.69 mₑ. At the edge's own wavevector, the next band of its spin lies 0.15 eV lower. Among the states within 0.1 eV of the edge, that vertical distance falls to about 0.05 eV.", "The gap of these bands, 1.08 eV, is well under HSE06's, 2.34, so their edges may be other states than the real ones, or have other shapes.", "The magnetic cell is twice as large as the crystal's primitive cell. That folds the bands, so the next band can be the same one, brought from another wavevector.", "The remaining notes are on the crystal's structure and ground state.", "In its magnetic order, a distortion strains the crystal by up to 0.2% and shifts atoms by up to 0.03 Å, which is averaged out in the structure that is given.", "Without a U, the gap in r²SCAN of a compound with moments on an open d shell can be several times too narrow."], "on_the_method": {"known_error": "We have no test on magnets or on bands as narrow as its electrons', whose masses depend strongly on the functional, and whose real carriers often hop as small polarons."}}, "run_times": {"this_property": ["r²SCAN single point with band energies, 6 runs (24 atoms, 144 k-points, spin-polarised): from 45 s (bands at 91 k-points) to 1.9 min (bands at 320 k-points) on 16 vCPUs, summing to 7.4 min.", "BoltzTraP2, band interpolation and Boltzmann transport (24 atoms, 10 bands, 576 irreducible k-points): 11 s on 4 vCPUs (AMD EPYC).", "Together these used 2.0 vCPU-hours."]}}